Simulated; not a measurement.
{"series": "Quadrupole couplings: perfect cells of amorphous In–Ga oxide (In:Ga = 3:1)", "what_changes": "the cell, or the atom", "about": "These values are gathered from the members' own records, and the series may have further members that aren't given here. A pair of members is compared in the methods that have both. The methods disagree on it if two put it in opposite orders, each by more than any stated margin, and it's otherwise too close to tell if one is within that margin. Signs are counted likewise. A percentage is null where the mean size is within the margin. Agreement between methods doesn't show that they're right.", "quantities": [{"quantity": "the mean size of ¹¹⁵In's C_Q over a cell's atoms, in MHz", "methods_and_checks": ["Plane-wave PAW DFT in VASP 6.6.1, with the potentials In_d, Ga_d_GW, Zn, O and H, at 450 eV, in a periodic amorphous cell of about 72 metal atoms, made self-consistent at the one k-point (¼, ¼, ¼). Each run begins with a rough one in PBEsol, which in a charged cell gives a BRMIX warning, as it starts from neutral atoms. Every run is a single point at a structure that r²SCAN relaxed in our DFT code, in a cell that a learned potential had quenched. r²SCAN and LAK are meta-GGAs, and HSE06 is a screened hybrid. A quadrupole coupling, as NMR sees it, is C_Q = eQV_zz/h, where V_zz is the largest principal value in size of the electric field gradient at the nucleus, with the atoms at rest and no spin. η is that tensor's asymmetry, from 0 to 1, and near 1 the sign of C_Q means little. Q is 2.85783 for ²H, −25.58 for ¹⁷O, 772 for ¹¹⁵In, 107 for ⁷¹Ga and 122 for ⁶⁷Zn, in mb (Pyykkö, Mol. Phys. 116, 1328, 2018), the last good to 8%. The cores are frozen, so their polarisation is left out. Semicore r²SCAN frees the s and p shells under the metals' d shells, with their _sv_GW potentials at 520 eV. In, Ga and Zn count as bonded to O within 2.65, 2.35 and 2.5 Å, and to H within 2.45, 2.2 and 2.25, and H to O within 1.3. Against PySCF's r²SCAN with all electrons in 11 small molecules, the gradients at In, Ga and Zn were on average 10 to 12% too small with the usual potentials, and 2 to 4% with semicore ones, which free the next s and p shells. With either they were about 4% too small at O, and 3% too large at H. In four cells of amorphous InGaZnO₄, semicore potentials raised In's by 10%, Ga's by 9% and Zn's by 4%. No value here is corrected for that. In five defects' cells with the usual potentials, a cutoff of 600 eV or four k-points moved an element's in r²SCAN by under 1% on average. No larger cell was tried, and no second code has repeated a film. Against seven measured couplings of Zn, Ga and O in crystalline oxides and hydroxides, r²SCAN's median miss was 20%, which misses our bar of 15%, LAK's 20% and HSE06's 18%. r²SCAN's were 20 to 26% too small at three Ga, 43% at the one Zn, and up to 17% too large at three O. With semicore potentials, which we tried afterwards, its median miss was 18%. We found none at In or H, or in a film."], "members": [{"member": "cell 1", "r²SCAN": 198.0, "LAK": 196.0, "HSE06": 209.0, "semicore r²SCAN": 215.0}, {"member": "cell 2", "r²SCAN": 219.0, "LAK": 217.0, "HSE06": 231.0, "semicore r²SCAN": 236.0}, {"member": "cell 3", "r²SCAN": 215.0, "LAK": 213.0, "HSE06": 226.0, "semicore r²SCAN": 232.0}, {"member": "cell 4", "r²SCAN": 194.0, "LAK": 193.0, "HSE06": 205.0, "semicore r²SCAN": 210.0}, {"member": "cell 5", "r²SCAN": 194.0, "LAK": 193.0, "HSE06": 205.0, "semicore r²SCAN": 212.0}, {"member": "cell 6", "r²SCAN": 203.0, "LAK": 201.0, "HSE06": 213.0, "semicore r²SCAN": 220.0}, {"member": "cell 7", "r²SCAN": 215.0, "LAK": 214.0, "HSE06": 227.0, "semicore r²SCAN": 233.0}, {"member": "cell 8", "r²SCAN": 191.0, "LAK": 190.0, "HSE06": 201.0, "semicore r²SCAN": 208.0}], "agreement": {"margin": 2.0, "all methods": {"on_each_member's_sign": {"agree": 8, "disagree": 0}, "on_each_pair's_order": {"agree": 25, "disagree": 0, "too_close_to_tell": 3}}, "LAK against r²SCAN": {"on_each_member's_sign": {"agree": 8, "disagree": 0}, "on_each_pair's_order": {"agree": 26, "disagree": 0, "too_close_to_tell": 2}, "mean_difference": -1.5, "mean_absolute_difference_as_percent_of_the_mean_size": 0.7, "mean_absolute_difference_in_changes_between_members_as_percent_of_their_mean_size": 4.3}, "HSE06 against r²SCAN": {"on_each_member's_sign": {"agree": 8, "disagree": 0}, "on_each_pair's_order": {"agree": 26, "disagree": 0, "too_close_to_tell": 2}, "mean_difference": 11.0, "mean_absolute_difference_as_percent_of_the_mean_size": 5.4, "mean_absolute_difference_in_changes_between_members_as_percent_of_their_mean_size": 6.5}, "semicore r²SCAN against r²SCAN": {"on_each_member's_sign": {"agree": 8, "disagree": 0}, "on_each_pair's_order": {"agree": 25, "disagree": 0, "too_close_to_tell": 3}, "mean_difference": 17.1, "mean_absolute_difference_as_percent_of_the_mean_size": 8.4, "mean_absolute_difference_in_changes_between_members_as_percent_of_their_mean_size": 5.1}}}, {"quantity": "the mean size of ⁷¹Ga's C_Q over a cell's atoms, in MHz", "methods_and_checks": ["Plane-wave PAW DFT in VASP 6.6.1, with the potentials In_d, Ga_d_GW, Zn, O and H, at 450 eV, in a periodic amorphous cell of about 72 metal atoms, made self-consistent at the one k-point (¼, ¼, ¼). Each run begins with a rough one in PBEsol, which in a charged cell gives a BRMIX warning, as it starts from neutral atoms. Every run is a single point at a structure that r²SCAN relaxed in our DFT code, in a cell that a learned potential had quenched. r²SCAN and LAK are meta-GGAs, and HSE06 is a screened hybrid. A quadrupole coupling, as NMR sees it, is C_Q = eQV_zz/h, where V_zz is the largest principal value in size of the electric field gradient at the nucleus, with the atoms at rest and no spin. η is that tensor's asymmetry, from 0 to 1, and near 1 the sign of C_Q means little. Q is 2.85783 for ²H, −25.58 for ¹⁷O, 772 for ¹¹⁵In, 107 for ⁷¹Ga and 122 for ⁶⁷Zn, in mb (Pyykkö, Mol. Phys. 116, 1328, 2018), the last good to 8%. The cores are frozen, so their polarisation is left out. Semicore r²SCAN frees the s and p shells under the metals' d shells, with their _sv_GW potentials at 520 eV. In, Ga and Zn count as bonded to O within 2.65, 2.35 and 2.5 Å, and to H within 2.45, 2.2 and 2.25, and H to O within 1.3. Against PySCF's r²SCAN with all electrons in 11 small molecules, the gradients at In, Ga and Zn were on average 10 to 12% too small with the usual potentials, and 2 to 4% with semicore ones, which free the next s and p shells. With either they were about 4% too small at O, and 3% too large at H. In four cells of amorphous InGaZnO₄, semicore potentials raised In's by 10%, Ga's by 9% and Zn's by 4%. No value here is corrected for that. In five defects' cells with the usual potentials, a cutoff of 600 eV or four k-points moved an element's in r²SCAN by under 1% on average. No larger cell was tried, and no second code has repeated a film. Against seven measured couplings of Zn, Ga and O in crystalline oxides and hydroxides, r²SCAN's median miss was 20%, which misses our bar of 15%, LAK's 20% and HSE06's 18%. r²SCAN's were 20 to 26% too small at three Ga, 43% at the one Zn, and up to 17% too large at three O. With semicore potentials, which we tried afterwards, its median miss was 18%. We found none at In or H, or in a film."], "members": [{"member": "cell 1", "r²SCAN": 17.5, "LAK": 17.6, "HSE06": 18.2, "semicore r²SCAN": 19.1}, {"member": "cell 2", "r²SCAN": 15.4, "LAK": 15.5, "HSE06": 16.0, "semicore r²SCAN": 16.7}, {"member": "cell 3", "r²SCAN": 17.0, "LAK": 17.1, "HSE06": 17.7, "semicore r²SCAN": 18.4}, {"member": "cell 4", "r²SCAN": 15.2, "LAK": 15.3, "HSE06": 15.8, "semicore r²SCAN": 16.4}, {"member": "cell 5", "r²SCAN": 14.5, "LAK": 14.6, "HSE06": 15.0, "semicore r²SCAN": 15.7}, {"member": "cell 6", "r²SCAN": 15.2, "LAK": 15.2, "HSE06": 15.7, "semicore r²SCAN": 16.4}, {"member": "cell 7", "r²SCAN": 16.2, "LAK": 16.4, "HSE06": 16.8, "semicore r²SCAN": 17.6}, {"member": "cell 8", "r²SCAN": 18.3, "LAK": 18.4, "HSE06": 18.9, "semicore r²SCAN": 19.7}], "agreement": {"margin": 0.2, "all methods": {"on_each_member's_sign": {"agree": 8, "disagree": 0}, "on_each_pair's_order": {"agree": 25, "disagree": 0, "too_close_to_tell": 3}}, "LAK against r²SCAN": {"on_each_member's_sign": {"agree": 8, "disagree": 0}, "on_each_pair's_order": {"agree": 25, "disagree": 0, "too_close_to_tell": 3}, "mean_difference": 0.1, "mean_absolute_difference_as_percent_of_the_mean_size": 0.6, "mean_absolute_difference_in_changes_between_members_as_percent_of_their_mean_size": 3.2}, "HSE06 against r²SCAN": {"on_each_member's_sign": {"agree": 8, "disagree": 0}, "on_each_pair's_order": {"agree": 25, "disagree": 0, "too_close_to_tell": 3}, "mean_difference": 0.6, "mean_absolute_difference_as_percent_of_the_mean_size": 3.7, "mean_absolute_difference_in_changes_between_members_as_percent_of_their_mean_size": 5.4}, "semicore r²SCAN against r²SCAN": {"on_each_member's_sign": {"agree": 8, "disagree": 0}, "on_each_pair's_order": {"agree": 25, "disagree": 0, "too_close_to_tell": 3}, "mean_difference": 1.34, "mean_absolute_difference_as_percent_of_the_mean_size": 8.3, "mean_absolute_difference_in_changes_between_members_as_percent_of_their_mean_size": 10.2}}}, {"quantity": "the mean size of ¹⁷O's C_Q over a cell's atoms, in MHz", "methods_and_checks": ["Plane-wave PAW DFT in VASP 6.6.1, with the potentials In_d, Ga_d_GW, Zn, O and H, at 450 eV, in a periodic amorphous cell of about 72 metal atoms, made self-consistent at the one k-point (¼, ¼, ¼). Each run begins with a rough one in PBEsol, which in a charged cell gives a BRMIX warning, as it starts from neutral atoms. Every run is a single point at a structure that r²SCAN relaxed in our DFT code, in a cell that a learned potential had quenched. r²SCAN and LAK are meta-GGAs, and HSE06 is a screened hybrid. A quadrupole coupling, as NMR sees it, is C_Q = eQV_zz/h, where V_zz is the largest principal value in size of the electric field gradient at the nucleus, with the atoms at rest and no spin. η is that tensor's asymmetry, from 0 to 1, and near 1 the sign of C_Q means little. Q is 2.85783 for ²H, −25.58 for ¹⁷O, 772 for ¹¹⁵In, 107 for ⁷¹Ga and 122 for ⁶⁷Zn, in mb (Pyykkö, Mol. Phys. 116, 1328, 2018), the last good to 8%. The cores are frozen, so their polarisation is left out. Semicore r²SCAN frees the s and p shells under the metals' d shells, with their _sv_GW potentials at 520 eV. In, Ga and Zn count as bonded to O within 2.65, 2.35 and 2.5 Å, and to H within 2.45, 2.2 and 2.25, and H to O within 1.3. Against PySCF's r²SCAN with all electrons in 11 small molecules, the gradients at In, Ga and Zn were on average 10 to 12% too small with the usual potentials, and 2 to 4% with semicore ones, which free the next s and p shells. With either they were about 4% too small at O, and 3% too large at H. In four cells of amorphous InGaZnO₄, semicore potentials raised In's by 10%, Ga's by 9% and Zn's by 4%. No value here is corrected for that. In five defects' cells with the usual potentials, a cutoff of 600 eV or four k-points moved an element's in r²SCAN by under 1% on average. No larger cell was tried, and no second code has repeated a film. Against seven measured couplings of Zn, Ga and O in crystalline oxides and hydroxides, r²SCAN's median miss was 20%, which misses our bar of 15%, LAK's 20% and HSE06's 18%. r²SCAN's were 20 to 26% too small at three Ga, 43% at the one Zn, and up to 17% too large at three O. With semicore potentials, which we tried afterwards, its median miss was 18%. We found none at In or H, or in a film."], "members": [{"member": "cell 1", "r²SCAN": 3.4, "LAK": 3.18, "HSE06": 3.56, "semicore r²SCAN": 3.4}, {"member": "cell 2", "r²SCAN": 3.68, "LAK": 3.43, "HSE06": 3.85, "semicore r²SCAN": 3.67}, {"member": "cell 3", "r²SCAN": 3.51, "LAK": 3.27, "HSE06": 3.68, "semicore r²SCAN": 3.51}, {"member": "cell 4", "r²SCAN": 3.65, "LAK": 3.42, "HSE06": 3.82, "semicore r²SCAN": 3.65}, {"member": "cell 5", "r²SCAN": 3.13, "LAK": 2.94, "HSE06": 3.27, "semicore r²SCAN": 3.13}, {"member": "cell 6", "r²SCAN": 3.43, "LAK": 3.2, "HSE06": 3.6, "semicore r²SCAN": 3.43}, {"member": "cell 7", "r²SCAN": 3.53, "LAK": 3.3, "HSE06": 3.69, "semicore r²SCAN": 3.52}, {"member": "cell 8", "r²SCAN": 3.34, "LAK": 3.13, "HSE06": 3.49, "semicore r²SCAN": 3.33}], "agreement": {"margin": 0.02, "all methods": {"on_each_member's_sign": {"agree": 8, "disagree": 0}, "on_each_pair's_order": {"agree": 25, "disagree": 0, "too_close_to_tell": 3}}, "LAK against r²SCAN": {"on_each_member's_sign": {"agree": 8, "disagree": 0}, "on_each_pair's_order": {"agree": 25, "disagree": 0, "too_close_to_tell": 3}, "mean_difference": -0.225, "mean_absolute_difference_as_percent_of_the_mean_size": 6.5, "mean_absolute_difference_in_changes_between_members_as_percent_of_their_mean_size": 10.2}, "HSE06 against r²SCAN": {"on_each_member's_sign": {"agree": 8, "disagree": 0}, "on_each_pair's_order": {"agree": 27, "disagree": 0, "too_close_to_tell": 1}, "mean_difference": 0.161, "mean_absolute_difference_as_percent_of_the_mean_size": 4.7, "mean_absolute_difference_in_changes_between_members_as_percent_of_their_mean_size": 6.0}, "semicore r²SCAN against r²SCAN": {"on_each_member's_sign": {"agree": 8, "disagree": 0}, "on_each_pair's_order": {"agree": 26, "disagree": 0, "too_close_to_tell": 2}, "mean_difference": -0.00375, "mean_absolute_difference_as_percent_of_the_mean_size": 0.1, "mean_absolute_difference_in_changes_between_members_as_percent_of_their_mean_size": 2.6}}}]}